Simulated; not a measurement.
{"formula": "C18H10Cl2N4O4", "space_group": "P-1", "property": "electric field gradients and quadrupole couplings", "method": {"name": "r²SCAN+rVV10", "program": "dft", "known_error": "In our tests on 74 crystals, 83 quadrupole couplings of various elements lay typically 10% from the measured ones, and within 25% four times in five, though small ones can be far off."}, "notes": ["The gradients are for atoms at rest. Vzz is the tensor's principal value of largest size. A coupling is the size of eQVzz/h, for the isotope's tabulated quadrupole moment Q (Stone, IAEA, INDC(NDS)-0833, 2021). A site's number counts its element's sites in the structure's order.", "Our tests had no ²H, and no ¹⁴N in a molecule. Where water or a CH₃, NH₃ or NH₄ group turns, a measured coupling is an average, and can be far smaller.", "The remaining notes are on the crystal's structure and ground state.", "In a crystal of molecules, the gap in r²SCAN+rVV10 was typically 35 to 45% narrower than by G₀W₀ in our tests."], "caution": "Some of these results are doubtful; see the notes after them.", "values": {"sites": {"C1": {"Vzz_1e21_V_per_m2": -2.59, "asymmetry": 0.24}, "C2": {"Vzz_1e21_V_per_m2": 3.3, "asymmetry": 0.68}, "C3": {"Vzz_1e21_V_per_m2": -3.4, "asymmetry": 0.58}, "C4": {"Vzz_1e21_V_per_m2": -1.15, "asymmetry": 0.76}, "C5": {"Vzz_1e21_V_per_m2": -1.57, "asymmetry": 0.12}, "C6": {"Vzz_1e21_V_per_m2": 2.98, "asymmetry": 0.82}, "C7": {"Vzz_1e21_V_per_m2": 3.25, "asymmetry": 0.07}, "C8": {"Vzz_1e21_V_per_m2": 3.14, "asymmetry": 0.99}, "C9": {"Vzz_1e21_V_per_m2": 4.73, "asymmetry": 0.37}, "H1": {"Vzz_1e21_V_per_m2": 2.82, "asymmetry": 0.11, "isotope": "2H", "quadrupole_coupling_size_MHz": 0.195, "highest_NQR_line_MHz": 0.151}, "H2": {"Vzz_1e21_V_per_m2": 2.7, "asymmetry": 0.08, "isotope": "2H", "quadrupole_coupling_size_MHz": 0.187, "highest_NQR_line_MHz": 0.144}, "H3": {"Vzz_1e21_V_per_m2": 2.73, "asymmetry": 0.08, "isotope": "2H", "quadrupole_coupling_size_MHz": 0.188, "highest_NQR_line_MHz": 0.145}, "H4": {"Vzz_1e21_V_per_m2": 2.89, "asymmetry": 0.06, "isotope": "2H", "quadrupole_coupling_size_MHz": 0.2, "highest_NQR_line_MHz": 0.153}, "H5": {"Vzz_1e21_V_per_m2": 2.7, "asymmetry": 0.08, "isotope": "2H", "quadrupole_coupling_size_MHz": 0.187, "highest_NQR_line_MHz": 0.144}, "O1": {"Vzz_1e21_V_per_m2": 12.7, "asymmetry": 0.01, "isotope": "17O", "quadrupole_coupling_size_MHz": 7.89, "highest_NQR_line_MHz": 2.37}, "O2": {"Vzz_1e21_V_per_m2": 17.2, "asymmetry": 0.61, "isotope": "17O", "quadrupole_coupling_size_MHz": 10.7, "highest_NQR_line_MHz": 3.01}, "N1": {"Vzz_1e21_V_per_m2": -8.85, "asymmetry": 0.04, "isotope": "14N", "quadrupole_coupling_size_MHz": 4.37, "highest_NQR_line_MHz": 3.32}, "N2": {"Vzz_1e21_V_per_m2": -8.44, "asymmetry": 0.12, "isotope": "14N", "quadrupole_coupling_size_MHz": 4.17, "highest_NQR_line_MHz": 3.25}, "Cl": {"Vzz_1e21_V_per_m2": 36.0, "asymmetry": 0.08, "Vzz_axis": "towards a neighbouring C", "isotope": "35Cl", "quadrupole_coupling_size_MHz": 71.0, "highest_NQR_line_MHz": 35.6}}}, "structure": {"cell": {"a": 4.57, "b": 9.402, "c": 9.687, "alpha": 108.82, "beta": 92.23, "gamma": 94.17}, "sites": [["C", "2i", 0.0561, 0.1552, 0.3948], ["C", "2i", 0.0544, 0.1145, 0.7667], ["C", "2i", 0.1067, 0.6739, 0.1114], ["C", "2i", 0.0958, 0.9542, 0.7273], ["C", "2i", 0.1769, 0.2274, 0.7224], ["C", "2i", 0.1927, 0.6543, 0.6387], ["C", "2i", 0.3039, 0.9051, 0.8053], ["C", "2i", 0.3507, 0.7531, 0.7611], ["C", "2i", 0.3873, 0.2125, 0.6062], ["H", "2i", 0.2329, 0.6023, 0.0294], ["H", "2i", 0.2218, 0.5347, 0.6011], ["H", "2i", 0.4532, 0.3223, 0.5963], ["H", "2i", 0.4319, 0.9866, 0.8966], ["H", "2i", 0.4189, 0.8403, 0.3732], ["O", "2i", 0.1315, 0.8228, 0.1266], ["O", "2i", 0.2632, 0.1078, 0.4677], ["N", "2i", -0.0064, 0.7009, 0.562], ["N", "2i", 0.0715, 0.3622, 0.8024], ["Cl", "2i", 0.3878, 0.3114, 0.1449]], "relaxed_in": "r²SCAN+rVV10", "starting_structure": "a measured one from the Crystallography Open Database"}, "ground_state": {"method": "r²SCAN+rVV10", "program": "dft", "energy_above_hull_meV_per_atom": 360, "magnetic_order": "none"}, "notes_on_the_results": {"notes": ["By Löwdin's projections, Cl's p orbital along the axis of Vzz holds 1.27 electrons, and the two across it 1.94 each on average. These counts move charge from anions to cations, so they compare only between sites with like neighbours, and to about 0.03 electron. In our tests such counts followed large changes of a gradient, but not always those of about 10%.", "Where the asymmetry is near 1, Vzz's sign and axis say little.", "The remaining notes are on the crystal's structure and ground state.", "Its volume ends 6% smaller than in the measured structure from which it began. The calculation leaves out thermal and zero-point expansion."]}, "run_times": {"this_property": ["r²SCAN+rVV10 single point with electric field gradients (38 atoms, 96 k-points): 29 s on 16 vCPUs (Intel Xeon).", "r²SCAN+rVV10 single point (38 atoms, 96 k-points): 33 s on 16 vCPUs (Intel Xeon).", "Together these used 17 vCPU-minutes."]}}